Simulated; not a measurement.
{"formula": "SrNi2F8", "space_group": "C2", "property": "Bader charges", "method": {"name": "r²SCAN+U (U = 2.4 eV on Ni), with Bader's analysis of the density", "program": "our DFT code", "known_error": "In our tests on over 100 crystals, our DFT code's and VASP's mean charges of an element differed by 0.01 e in the median, and by about 0.3 e at most, in perchlorates, where our DFT code's match a calculation with all the electrons."}, "notes": ["Sites are numbered by element in the order of the structure's list, and are given only where an element's atoms differ by 0.05 e or more.", "A Bader charge is not an oxidation state: in a salt it's usually smaller, and in an alloy it also counts how the atoms share the space.", "Our own script averages the atoms' charges, and gives any maximum of the density on a bond between two like atoms of a non-metal or metalloid to those atoms.", "The remaining notes are on the crystal's structure and ground state.", "In our tests on five chlorides and bromides, the gap in r²SCAN with a U was up to 1.5 eV too narrow. We have tested no fluoride, whose gap may be several eV too narrow.", "r²SCAN+U can choose the wrong magnetic order, or give one to a crystal that really has none."], "caution": "The crystal's structure or ground state is in some doubt; see the notes after the results.", "structure": {"cell": {"a": 11.849, "b": 4.778, "c": 5.237, "beta": 108.34}, "sites": [["Sr", "2a", 0, 0, 0], ["Ni", "4c", 0.2487, 0.0793, 0.7465], ["F", "4c", 0.1036, 0.4534, 0.1966], ["F", "4c", 0.1036, 0.2079, 0.699], ["F", "4c", 0.1931, 0.7608, 0.9262], ["F", "4c", 0.1936, 0.9133, 0.4111]], "relaxed_in": "r²SCAN+U (U = 2.4 eV on Ni)", "starting_structure": "a calculated one from the Open Quantum Materials Database"}, "values": {"mean_charges_e": {"Sr": 1.77, "Ni": 1.75, "F": -0.66}, "charges_of_unlike_sites_e": {"F1": -0.66, "F2": -0.62, "F3": -0.67, "F4": -0.68}, "mean_basin_volumes_Å3": {"Sr": 17.2, "Ni": 7.1, "F": 13.1}}, "ground_state": {"method": "r²SCAN+U", "program": "our DFT code", "energy_above_hull_meV_per_atom": 38, "magnetic_order": "ferromagnetic", "kind_of_order_is_decided_in_this_method": false}, "notes_on_the_results": {"notes": ["The basins leave out 3% of the cell, where the density is under 0.001 electrons per bohr³.", "The remaining notes are on the crystal's structure and ground state.", "The magnetic order is undecided, since the lowest states are too close to rank with confidence.", "The gap depends on the order: in r²SCAN+U and on the same k-points, another state, with opposed spins and no net moment, has a gap that is 0.15 eV wider."]}, "run_times": {"this_property": ["Our DFT code, r²SCAN+U single point with Bader charges (11 atoms, 384 k-points, spin-polarised): 57 s on 16 vCPUs (AMD EPYC)."]}}